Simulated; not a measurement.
{"guest": "C", "face": "C54-TiSi₂(131)", "about": "C in place of Ti, from the face inwards. That bears on whether it gathers at the face of a growing film of TiSi2, or is buried in it. The face was cut from the crystal with a = 4.81, b = 8.27, c = 8.54 Å, with Si and Ti outermost.", "method": "Plane-wave PAW DFT in VASP 6.6.1, with its usual datasets at 450 eV. rev-vdW-DF2 made the structures, from the proposals of the learned potential PET-MAD. RPBE, BEEF-vdW and r²SCAN+rVV10 are single points on those, with all lengths scaled to each one's own lattice. The face is an ideal one, in a small cell with no other defect, and energies are electronic unless they say otherwise. The slab is Ti20Si40, 9.8 Å thick with its lowest 18 atoms held, in a cell of 0.74 nm² by 23.3 Å. Its k-mesh is 3×2 shifted for structures and 4×4 shifted for energies, which are extrapolated from a Gaussian smearing of 0.2 eV, and have a dipole correction. The slab's runs have no spin, and each state was tested for a magnet from one start in rev-vdW-DF2. Against rev-vdW-DF2's, lengths are +0.7% in RPBE, -0.1% in BEEF-vdW, -0.4% in r²SCAN+rVV10. The guest is counted from CH4 less 2 H2, in the gas, and the atom that it replaces from solid Ti, which needn't be in equilibrium with this compound.", "search": "One Ti atom was replaced in each of 4 of its planes. At each site, PET-MAD relaxed 32 starts up to 1.5 Å off the site, and DFT the lowest one or two that stayed within 2.4 Å of it and left the other atoms on theirs. Any structure in which whole planes of the film had slid was set aside, even if lower, since these values are for the unfaulted film. The guest may be lower between the atoms, on top of the face, or where a neighbour has filled the site, none of which is sought here, and nor is any barrier.", "known_errors": ["Our check against measurements, mostly quoted ones, had only lone atoms in pure metals, with no halogen and only two on a lattice site. It added the interstitials' zero-point energies. For the deepest H's energy against the enthalpy of solution in the bulk, in 14 cases (H), rev-vdW-DF2 was off by a mean 0.11 eV (24% of their mean size), and by 21% in the changes between them, which met our mark. The first figure is 42% in RPBE, 52% in BEEF-vdW and 23% in r²SCAN+rVV10. For the face's state against the deepest, beside the enthalpy of segregation, in 15 cases (C, S, Si and H), rev-vdW-DF2 was off by a mean 0.29 eV (23% of their mean size), and by 56% in the changes between them, which missed our mark. The first figure is 25% in RPBE, 25% in BEEF-vdW and 30% in r²SCAN+rVV10. Those on a lattice site were off by 0.70 eV (50%) and 0.75 eV (79%), against measurements that we had marked beforehand as weak.", "In random samples, the differences between a case's states and tops moved by a mean 0.01 eV (1% of their mean size) and at most 0.10 eV, in 174 cases, with two more k-points each way in rev-vdW-DF2. Lone atoms' formation energies then moved by a mean 0.01 eV (1% of their mean size) and at most 0.14 eV, in 171 cases. The Bader charges' grid wasn't tested.", "Our DFT code, a second code with its own datasets, differed on the energies between states and tops by a mean 0.02 eV (1% of their mean size) and at most 0.14 eV, in 122 cases, and in r²SCAN+rVV10 by a mean 0.02 eV (1% of their mean size) and at most 0.15 eV, in 122 cases. It didn't repeat the formation energies.", "On lattice sites, a larger slab moved those differences in rev-vdW-DF2 by a mean 0.11 eV (13% of their mean size) and at most 0.53 eV, in 18 cases, and the formation energies by a mean 0.09 eV (5% of their mean size) and at most 0.59 eV, in 20 cases.", "Between the atoms, a larger slab moved those differences in rev-vdW-DF2 by a mean 0.08 eV (4% of their mean size) and at most 0.37 eV, in 9 cases, and the formation energies by a mean 0.05 eV (4% of their mean size) and at most 0.20 eV, in 9 cases.", "With three times the starts, on the same potential, 1 of 119 states and 1 of 15 tops were new or over 0.05 eV lower."], "sites": [{"site_under_the_outermost_atoms_Å": 0.0, "the_guest_lies": "beside or over the vacancy, rather than in it", "formation_energy_eV": {"rev-vdW-DF2": 4.01, "RPBE": 4.4, "BEEF-vdW": 4.18, "r²SCAN+rVV10": 4.42, "range": "0.41 eV, 10% of their mean size", "signs": "agree"}, "energy_over_that_at_4.6_Å_eV": {"rev-vdW-DF2": -2.17, "RPBE": -2.08, "BEEF-vdW": -2.19, "r²SCAN+rVV10": -2.23, "range": "0.15 eV, 7% of their mean size", "signs": "agree"}, "in_rev-vdW-DF2": {"move_off_the_site_Å": 1.23, "height_over_the_clean_face's_outermost_atoms_Å": -0.79, "nearest_neighbours_Å": {"Si": [1.85, 1.89, 2.0], "Ti": [2.2]}, "bader_charge_e": -2.16, "largest_move_of_a_film_atom_Å": 0.53, "it_and_its_neighbours_Å": "C 0.00 0.00 -0.79; Si 1.39 -1.18 -0.43; Si -1.64 -0.88 -0.50; Si 0.91 1.43 -1.85; Ti -0.37 -0.54 -2.89"}}, {"site_under_the_outermost_atoms_Å": 0.6, "the_guest_lies": "beside or over the vacancy, rather than in it", "formation_energy_eV": {"rev-vdW-DF2": 4.68, "RPBE": 5.09, "BEEF-vdW": 4.86, "r²SCAN+rVV10": 5.18, "range": "0.50 eV, 10% of their mean size", "signs": "agree"}, "energy_over_that_at_4.6_Å_eV": {"rev-vdW-DF2": -1.5, "RPBE": -1.38, "BEEF-vdW": -1.52, "r²SCAN+rVV10": -1.48, "range": "0.14 eV, 10% of their mean size", "signs": "agree"}, "in_rev-vdW-DF2": {"move_off_the_site_Å": 1.33, "height_over_the_clean_face's_outermost_atoms_Å": -0.97, "nearest_neighbours_Å": {"Si": [1.88, 1.94, 1.96, 2.06], "Ti": [2.21]}, "bader_charge_e": -2.38, "largest_move_of_a_film_atom_Å": 1.0, "it_and_its_neighbours_Å": "C 0.00 0.00 -0.97; Si 1.00 -1.43 -0.28; Si 0.06 1.75 -0.14; Si -1.91 -0.05 -0.51; Si -0.16 0.73 -2.89; Ti -0.80 -1.62 -2.24"}}, {"site_under_the_outermost_atoms_Å": 2.8, "the_guest_lies": "beside or over the vacancy, rather than in it", "formation_energy_eV": {"rev-vdW-DF2": 5.92, "RPBE": 6.23, "BEEF-vdW": 6.17, "r²SCAN+rVV10": 6.42, "range": "0.50 eV, 8% of their mean size", "signs": "agree"}, "energy_over_that_at_4.6_Å_eV": {"rev-vdW-DF2": -0.25, "RPBE": -0.24, "BEEF-vdW": -0.21, "r²SCAN+rVV10": -0.23, "range": "0.04 eV, 17% of their mean size", "signs": "agree"}, "in_rev-vdW-DF2": {"move_off_the_site_Å": 1.52, "height_over_the_clean_face's_outermost_atoms_Å": -1.72, "nearest_neighbours_Å": {"Si": [1.88, 1.95, 2.01, 2.05], "Ti": [2.25]}, "bader_charge_e": -2.31, "largest_move_of_a_film_atom_Å": 0.93, "it_and_its_neighbours_Å": "C 0.00 0.00 -1.72; Si 0.47 -1.59 -2.62; Si -0.63 -0.61 0.02; Si -0.22 1.88 -2.39; Si -1.77 -0.09 -2.75; Ti 0.91 1.34 -0.15"}}, {"site_under_the_outermost_atoms_Å": 4.6, "the_guest_lies": "beside or over the vacancy, rather than in it", "formation_energy_eV": {"rev-vdW-DF2": 6.18, "RPBE": 6.48, "BEEF-vdW": 6.38, "r²SCAN+rVV10": 6.65, "range": "0.47 eV, 7% of their mean size", "signs": "agree"}, "in_rev-vdW-DF2": {"move_off_the_site_Å": 1.36, "height_over_the_clean_face's_outermost_atoms_Å": -3.82, "nearest_neighbours_Å": {"Si": [1.88, 1.89, 1.94, 2.01]}, "bader_charge_e": -2.42, "largest_move_of_a_film_atom_Å": 0.77, "it_and_its_neighbours_Å": "C 0.00 0.00 -3.82; Si 0.58 1.76 -3.46; Si -0.68 -0.37 -2.09; Si -0.15 -1.40 -5.14; Si -1.86 0.45 -4.44"}}], "doubts": ["Some of these results are doubtful; see the notes after them."], "notes_on_the_results": {"doubts": ["The state at 0.0 Å isn't the lowest that was found. A structure with the guest over 2.4 Å from the site lies 0.33 eV lower, in rev-vdW-DF2 on the structures' mesh, and such structures weren't sought for themselves.", "The state at 0.6 Å isn't the lowest that was found. A structure with one of the film's atoms moved by over 1.5 Å lies 0.89 eV lower, in rev-vdW-DF2 on the structures' mesh, and such structures weren't sought for themselves.", "The state at 2.8 Å isn't the lowest that was found. A structure with one of the film's atoms moved by over 1.5 Å lies 1.04 eV lower, in rev-vdW-DF2 on the structures' mesh, and such structures weren't sought for themselves."]}, "run_times": ["rev-vdW-DF2 single points on a crystal at several volumes in VASP, 2 runs (2 to 6 atoms): 539 to 784 s each on 16 vCPUs (AMD EPYC).", "RPBE single points on a crystal at several volumes in VASP, 2 runs (2 to 6 atoms): 63 to 281 s each on 16 vCPUs (AMD EPYC).", "BEEF-vdW single points on a crystal at several volumes in VASP, 2 runs (2 to 6 atoms): 542 to 917 s each on 16 vCPUs (AMD EPYC).", "r²SCAN+rVV10 single points on a crystal at several volumes in VASP, 2 runs (2 to 6 atoms): 160 to 1,004 s each on 16 vCPUs (AMD EPYC).", "a search with the learned potential PET-MAD, 5 runs (60 atoms): 54 to 109 s each on 16 vCPUs (AMD EPYC, Intel Xeon).", "rev-vdW-DF2 relaxation of a slab in VASP, with the learned potential PET-MAD choosing the steps, 12 runs (60 atoms): 617 to 1,968 s each on 16 vCPUs (AMD EPYC, Intel Xeon).", "rev-vdW-DF2 single point on a slab in VASP, with Bader's charges by critic2, 6 runs (60 atoms): 597 to 1,672 s each on 16 vCPUs (AMD EPYC, Intel Xeon).", "RPBE, BEEF-vdW and r²SCAN+rVV10 single points on a slab in VASP, 5 runs (60 atoms): 2,109 to 3,437 s each on 16 vCPUs (AMD EPYC, Intel Xeon).", "rev-vdW-DF2 test for spin in VASP, 5 runs (60 atoms): 1,250 to 3,616 s each on 16 vCPUs (AMD EPYC, Intel Xeon).", "rev-vdW-DF2 relaxation of a molecule, and its single points in four functionals, in VASP, 2 runs (2 to 5 atoms): 132 to 153 s each on 16 vCPUs (AMD EPYC)."]}